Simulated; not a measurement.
{"formula": "Na6ZrO5", "space_group": "I4mm", "property": "electric field gradients and quadrupole couplings", "method": {"name": "r²SCAN", "program": "dft", "known_error": "In our tests on 74 crystals, 83 quadrupole couplings of various elements lay typically 10% from the measured ones, and within 25% four times in five, though small ones can be far off."}, "notes": ["The gradients are for atoms at rest. Vzz is the tensor's principal value of largest size. A coupling is the size of eQVzz/h, for the isotope's tabulated quadrupole moment Q (Stone, IAEA, INDC(NDS)-0833, 2021). A site's number counts its element's sites in the structure's order.", "The remaining notes are on the crystal's structure and ground state.", "The gap in r²SCAN is typically 20 to 30% too narrow, by our tests."], "values": {"sites": {"Na1": {"Vzz_1e21_V_per_m2": 0.104, "asymmetry": 0.24, "Vzz_axis": "at right angles to c", "isotope": "23Na", "quadrupole_coupling_size_MHz": 0.261, "highest_NQR_line_MHz": 0.132}, "Na2": {"Vzz_1e21_V_per_m2": -1.47, "asymmetry": 0.0, "Vzz_axis": "at 53° to its shortest bond (to O)", "isotope": "23Na", "quadrupole_coupling_size_MHz": 3.71, "highest_NQR_line_MHz": 1.85}, "Zr": {"Vzz_1e21_V_per_m2": 11.4, "asymmetry": 0.0, "isotope": "91Zr", "quadrupole_coupling_size_MHz": 48.3, "highest_NQR_line_MHz": 14.5}, "O1": {"Vzz_1e21_V_per_m2": -1.1, "asymmetry": 0.0, "isotope": "17O", "quadrupole_coupling_size_MHz": 0.682, "highest_NQR_line_MHz": 0.205}, "O2": {"Vzz_1e21_V_per_m2": 1.3, "asymmetry": 0.14, "isotope": "17O", "quadrupole_coupling_size_MHz": 0.807, "highest_NQR_line_MHz": 0.241}}}, "structure": {"cell": {"a": 7.651, "c": 5.429}, "sites": [["Na", "4b", 0, 0.5, 0], ["Na", "8c", 0.1989, 0.1989, 0.102], ["Zr", "2a", 0, 0, 0.6555], ["O", "2a", 0, 0, 0.2897], ["O", "8d", 0.2643, 0, 0.7592]], "relaxed_in": "r²SCAN", "starting_structure": "a calculated one, made by putting other elements into a structure from the Materials Project or the Crystallography Open Database and relaxing it with the learned potential PET-OMat"}, "ground_state": {"method": "r²SCAN", "program": "dft", "energy_above_hull_meV_per_atom": 13, "magnetic_order": "none"}, "run_times": {"this_property": ["r²SCAN single point with electric field gradients (12 atoms, 256 k-points): 12 s on 4 vCPUs (Intel Xeon)."]}}